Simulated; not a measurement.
{"formula": "Ca2Mg3Pt2In", "space_group": "Cm", "property": "plasma frequency and Fermi velocity", "method": {"name": "r²SCAN", "program": "The DFT code and BoltzTraP2 26.3.1", "known_error": "In our tests on 28 metals, its plasma frequencies missed the measured ones by 13% in the median and were mostly too high, most of all in the magnets Fe and FeSn, at 1.7 and 2.6 times the measured."}, "notes": ["BoltzTraP2 interpolated the bands from 2360 irreducible k-points. The sums over the Fermi surface are at 300 K, without spin–orbit coupling. The plasma frequency is Drude's, unscreened. All electrons are taken to have one mean free path λ, which isn't calculated. Correlations that make electrons heavier are left out."], "structure": {"cell": {"a": 10.456, "b": 4.262, "c": 8.1, "beta": 90.39}, "sites": [["Ca", "2a", 0, 0, 0], ["Ca", "2a", 0.1182, 0, 0.5052], ["Mg", "2a", 0.3958, 0, 0.3112], ["Mg", "2a", 0.7167, 0, 0.1939], ["Mg", "2a", 0.7166, 0, 0.8093], ["Pt", "2a", 0.2852, 0, 0.0025], ["Pt", "2a", 0.8297, 0, 0.501], ["In", "2a", 0.4153, 0, 0.6987]], "relaxed_in": "r²SCAN", "starting_structure": "a calculated one from the Open Quantum Materials Database"}, "values": {"plasma_frequency_eV": 4.2, "rms_fermi_velocity_1e5_m_per_s": 5.49, "resistivity_times_mean_free_path_1e-16_ohm_m2": 16.9, "lowest_plasma_frequency_eV": 2.91, "highest_plasma_frequency_eV": 4.94, "resistivity_times_mean_free_path_along_best_axis_1e-16_ohm_m2": 13.6, "resistivity_times_mean_free_path_along_worst_axis_1e-16_ohm_m2": 29.7}, "ground_state": {"method": "r²SCAN", "program": "dft", "energy_above_hull_meV_per_atom": 28, "magnetic_order": "none"}, "notes_on_the_results": {"notes": ["The plasma frequency is 4.94 eV at 3° from c, 4.48 along b and 2.91 at 3° from the normal to the bc plane, with a root mean square of 4.20. On their own k-mesh, these sums have 0.50 states per eV and atom at the Fermi level.", "The resistivity times λ is 13.6 × 10⁻¹⁶ Ω m² along b, 14.2 at 3° from c and 29.7 at 3° from the normal to the bc plane, with a harmonic mean of 16.9."]}, "run_times": {"this_property": ["r²SCAN single point with band energies, 8 runs (8 atoms, 240 k-points): from 14 s (bands at 124 k-points) to 35 s (bands at 896 k-points) on 16 vCPUs (AMD EPYC), summing to 3.3 min.", "BoltzTraP2, band interpolation and Boltzmann transport, 4 runs (8 atoms, 5 bands): from 6 s (124 irreducible k-points) to 30 s (2,360 irreducible k-points) on 4 vCPUs (AMD EPYC), summing to 54 s.", "Together these used 57 vCPU-minutes."]}}